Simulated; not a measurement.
{"formula": "Fr3NaCl4", "space_group": "Amm2", "property": "band gap", "method": {"name": "HSE06, without phonons or spin–orbit coupling, but for the values that name the coupling", "program": "dft"}, "notes": ["The change that spin–orbit coupling makes to the gap is from HSE06 made self-consistent with it.", "The remaining notes are on the crystal's structure and ground state.", "Nearly all the compounds of Fr from which the hull is built are copies of like elements' compounds, so a missing competing phase is likelier than usual."], "structure": {"cell": {"a": 10.777, "b": 4.334, "c": 12.833}, "sites": [["Fr", "2a", 0, 0, 0], ["Fr", "4c", 0.2606, 0, 0.231], ["Na", "2b", 0.5, 0, 0.452], ["Cl", "2a", 0, 0, 0.73], ["Cl", "2b", 0.5, 0, 0.8205], ["Cl", "4c", 0.2643, 0, 0.5114]], "relaxed_in": "r²SCAN+rVV10", "starting_structure": "a guess, made by putting other elements into another crystal's structure, with its cell estimated from like compounds, by learned potentials and a fit to DFT's volumes"}, "values": {"band_gap_eV": 5.62, "gap_type": "direct", "valence_top_at": "Γ", "conduction_bottom_at": "Γ", "least_direct_gap_eV": 5.62, "band_gap_with_spin_orbit_eV": 5.49, "least_direct_gap_with_spin_orbit_eV": 5.49}, "ground_state": {"method": "r²SCAN+rVV10", "program": "dft", "energy_above_hull_meV_per_atom": 79, "band_gap_eV": 4.83, "band_gap_with_spin_orbit_eV": 4.72, "magnetic_order": "none"}, "notes_on_the_results": {"on_the_method": {"known_error": "In our tests on ten ionic halides to which it gave 4 to 6 eV, HSE06 was 1.1 to 2.6 eV narrower than the measured band gap."}}, "run_times": {"this_property": ["HSE06 single point with band energies, 2 runs (8 atoms): 6 s (12 k-points, bands at 1 k-point) and 14 s (24 k-points, bands at 3 k-points) on 16 vCPUs.", "HSE06+SOC single point with band energies (8 atoms, 12 k-points, bands at 1 k-point): 3.7 min on 32 vCPUs (Intel Xeon).", "Together these used 2.1 vCPU-hours."]}}